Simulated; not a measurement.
{"formula": "Cr3Pd12In", "space_group": "P4/mmm", "property": "orbital make-up of the electronic states", "method": {"name": "r²SCAN, with Löwdin's projections of the states", "program": "our DFT code", "known_error": "In our tests on 61 crystals, our DFT code and VASP agreed within 0.05 eV on a centre and 1 point on a share nine times in ten, but another choice of orbitals often changes a share by 10 to 60% of itself, and typically moves a centre by 0.1 eV, or by 0.3 for an early metal's d and 0.7 for a metal's p."}, "notes": ["Our DFT code projects the states on free atoms' orbitals, made orthogonal by Löwdin's method, and our own script averages over energy, so counts and shares are approximate.", "A shell's centre is the mean energy of the middle 80% of its filled states, over all its element's atoms, and its marks are the means around their 10% and 90% points. Its count includes its share of the bonds, so a formally empty shell has one too.", "Energies are from the Fermi level, and states are counted down to −12 eV, or −17 for Cr 3d, In 5s and In 5p. A shell may have gaps between its marks, so its centre is a mean and needn't be a level. Weight in a distant band can pull a mark far out, and the centre too.", "Densities of states are of both spins, and are converged to about 5%, except beside narrow peaks and in dips. Those at the Fermi level are averaged over about 0.1 eV, so beside a steep edge they take in its tail.", "The rest of the states lies in shells that aren't named, such as most elements' outer s, or in no orbital, as between the atoms. Most metals' empty p shells aren't projected on, so their neighbours' counts and shares take in part of that weight.", "These states are calculated without spin–orbit coupling, which would split In 5p.", "The remaining notes are on the crystal's structure and ground state.", "r²SCAN puts the magnetic metals Cr, Fe and Co too low in energy beside many of their compounds, so one that has been made can seem unstable, most of all where that element is among its competing phases.", "r²SCAN can give a metal moments that are too large, or that the real one lacks, and can choose the wrong order."], "structure": {"cell": {"a": 3.923, "c": 15.642}, "sites": [["Cr", "1a", 0, 0, 0], ["Cr", "2g", 0, 0, 0.2457], ["Pd", "1c", 0.5, 0.5, 0], ["Pd", "1d", 0.5, 0.5, 0.5], ["Pd", "2h", 0.5, 0.5, 0.2454], ["Pd", "4i", 0, 0.5, 0.1229], ["Pd", "4i", 0, 0.5, 0.3687], ["In", "1b", 0, 0, 0.5]], "relaxed_in": "r²SCAN", "starting_structure": "a calculated one from the Alexandria database"}, "values": {"filled_shells": {"Cr 3d": {"electrons_per_atom": 4.8, "centre_eV": -1.83, "lower_mark_eV": -4.3, "upper_mark_eV": -0.3}, "Pd 4d": {"electrons_per_atom": 9.3, "centre_eV": -2.75, "lower_mark_eV": -4.6, "upper_mark_eV": -0.8}, "In 5s": {"electrons_per_atom": 1.1, "centre_eV": -6.02, "lower_mark_eV": -8.0, "upper_mark_eV": -0.8}, "In 5p": {"electrons_per_atom": 1.9, "centre_eV": -3.77, "lower_mark_eV": -5.8, "upper_mark_eV": -1.2}}, "states_at_the_fermi_level_per_eV_per_atom": 1.16, "mean_states_per_eV_per_atom_in_ranges_from_the_fermi_level": {"−1.5 to 0 eV": 1.35, "−0.3 to 0 eV": 1.33, "0 to 0.3 eV": 0.73, "0 to 1.5 eV": 0.41}, "shares_at_the_fermi_level_percent": {"Pd 4d": 65, "Cr 3d": 26, "In 5p": 1, "In 5s": 1, "the rest": 7}, "states_at_the_fermi_level_per_eV_per_atom_of_its_element": {"Cr 3d": 1.63, "Pd 4d": 1.0, "In 5s": 0.1, "In 5p": 0.19}}, "ground_state": {"method": "r²SCAN", "program": "our DFT code", "energy_above_hull_meV_per_atom": 9, "magnetic_order": "antiferromagnetic"}, "notes_on_the_results": {"notes": ["Within 1.5 eV of the Fermi level the density of states, per eV and atom and averaged over about 0.1 eV, is highest (1.90) at the lower end of that range. Within 1.5 eV of the Fermi level it is lowest (0.18) at the upper end of that range."]}, "run_times": {"this_property": ["Our DFT code, r²SCAN single point with density of states (32 atoms, 147 k-points, 720-point k-mesh for the density of states, spin-polarised): 7.4 min on 16 vCPUs (Intel Xeon)."]}}